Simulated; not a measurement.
{"material": "amorphous Al₀.₈Sn₀.₂O₁.₆ on 4H-SiC", "family": "amorphous insulators on GaN and silicon carbide", "design": {"channel": "4H-SiC", "host": "Al", "guest": "Sn", "share": 0.2, "nitrogen": 0}, "what": "one cell of amorphous Al₀.₈Sn₀.₂O₁.₆", "formula": "Al36Sn9O72", "method": "Quenched from the melt with the learned potential PET-MAD, which also gave the vibrations, and relaxed with its cell in r²SCAN (our DFT code). The gap with vibrations is from one snapshot, so its difference from the gap at rest is noisy. A gap is at Γ. It passes over one filled level for every 20 anions, and up to as many empty ones that are spread over fewer than ten atoms. Our DFT code is version 0.2.0, and VASP is version 6.6.1, in our patched build r10. PET-MAD gives forces in two ways, as the gradient of its energy and by a quicker direct prediction, which needn't agree with it. This cell was quenched with the gradient, and the glasses in the method's own check against measurements with the direct forces. The optical permittivity is from r²SCAN in VASP.", "check_against_measurements": {"summary": "Barriers for holes were compared with 18 photoemission values from three groups, mostly of simple oxides on GaN. A change of insulator within one group's values was 0.63 eV off, against 1.03 eV for predicting no change, but among the metal oxides alone it was hardly better than predicting no change. Barriers for electrons failed the same check (1.6 eV off, no better than no change), and oxynitrides, the interface's own dipole and the other properties are unchecked.", "properties": {"barrier for holes": {"bar": "missed, with an error in a change of 0.63 eV, where 0.5 was allowed and predicting no change gives 1.03", "least_change_taken_as_resolved": "0.65 eV"}}, "failed": {"barrier for electrons": "an error in a change of 1.63 eV, against a bar of 0.50 and 1.60 for predicting no change"}}, "known_limit": "Against 12 measured cases on GaN and SiC, ten of this method's conduction edges were within about 0.8 eV, as often high as low. MgO's was about 3 eV too low, and that of an oxide of Al and Ti 1.5 eV too high. So a change in the barrier for electrons between insulators was no better than predicting none.", "caveats": ["By our own rule, a cell is partly crystallised if its cations' strongest Bragg peak is over half a perfect crystal's. Glassy ones have 0.15 to 0.4 of it, and some lie between.", "The hybrid's gaps of these glasses can miss those of real films by about 2 eV either way. Silica's is 9.9 eV against a measured 8.9 (Afanas'ev and Stesmans, 2000), and MgO's barriers on GaN are 2.3 eV for holes and 0.1 for electrons, against a measured 1.2 and 2.8 (Supardan and colleagues, 2019)."], "quench_ps": 13.8, "partly_crystallised": false, "density_g_cm3": 3.844, "optical_permittivity_zz": 2.994, "gap_ev": {"r2scan": 2.884, "hse06": 3.971, "dielectric_dependent_pbe0": 5.56, "dielectric_dependent_pbe0_with_vibrations": 5.223}, "cations": {"Al": {"anions_around": 4.583, "median_bond_angstrom": 1.809}, "Sn": {"anions_around": 5.556, "median_bond_angstrom": 2.055}}, "largest_force_left_ev_angstrom": 0.035, "structure_from_learned_potential": {"lattice_angstrom": [[11.205, 0.0, 0.0], [0.0, 11.205, 0.0], [0.0, 0.0, 11.205]], "sites_fractional": [["O", 0.3498, 0.0119, 0.175], ["O", 0.8362, 0.6446, 0.544], ["O", 0.2313, 0.8105, 0.2534], ["O", 0.0005, 0.4797, 0.1172], ["O", 0.2981, 0.3535, 0.8032], ["O", 0.4503, 0.8816, 0.3595], ["O", 0.5287, 0.792, 0.8583], ["Al", 0.3012, 0.3981, 0.4891], ["O", 0.1518, 0.4372, 0.9451], ["O", 0.9188, 0.5171, 0.8681], ["O", 0.811, 0.6555, 0.1148], ["O", 0.3776, 0.6804, 0.4516], ["O", 0.5699, 0.0947, 0.4228], ["O", 0.7434, 0.2462, 0.8088], ["Al", 0.3115, 0.6483, 0.6098], ["O", 0.115, 0.2291, 0.733], ["Al", 0.5612, 0.5052, 0.6194], ["Al", 0.3502, 0.4056, 0.2638], ["O", 0.6059, 0.463, 0.4619], ["Sn", 0.2963, 0.6465, 0.2988], ["O", 0.8442, 0.5197, 0.3282], ["Al", 0.2223, 0.0754, 0.0842], ["Sn", 0.4706, 0.0568, 0.7677], ["Al", 0.5636, 0.6204, 0.1702], ["Al", 0.5269, 0.7389, 0.4389], ["O", 0.4914, 0.9514, 0.6259], ["Al", 0.4695, 0.9058, 0.2021], ["O", 0.8041, 0.0248, 0.4902], ["O", 0.1983, 0.618, 0.1526], ["Al", 0.8454, 0.5123, 0.1647], ["Al", 0.1656, 0.2787, 0.8807], ["Al", 0.7235, 0.3179, 0.6659], ["O", 0.2543, 0.3651, 0.1553], ["O", 0.2278, 0.1671, 0.9657], ["Sn", 0.9059, 0.7603, 0.0195], ["Sn", 0.7915, 0.8222, 0.5414], ["Al", 0.685, 0.5319, 0.3494], ["O", 0.9041, 0.0542, 0.7716], ["O", 0.618, 0.9698, 0.1931], ["O", 0.3836, 0.5573, 0.9456], ["Al", 0.9453, 0.4102, 0.9806], ["O", 0.5634, 0.6704, 0.5926], ["Al", 0.2733, 0.4967, 0.8569], ["O", 0.3249, 0.9698, 0.8072], ["O", 0.9913, 0.2691, 0.9248], ["Al", 0.2381, 0.8912, 0.9091], ["O", 0.6434, 0.2682, 0.2687], ["O", 0.5845, 0.3545, 0.9982], ["O", 0.1485, 0.8363, 0.7919], ["Al", 0.5276, 0.486, 0.9323], ["Al", 0.2239, 0.1604, 0.6239], ["Al", 0.8642, 0.17, 0.4712], ["Al", 0.4519, 0.7136, 0.974], ["O", 0.609, 0.6678, 0.3236], ["O", 0.1972, 0.7679, 0.5675], ["O", 0.6648, 0.4892, 0.1988], ["O", 0.9372, 0.2094, 0.344], ["Al", 0.9037, 0.2144, 0.8078], ["O", 0.7006, 0.1721, 0.0528], ["O", 0.0493, 0.9542, 0.3575], ["Al", 0.4368, 0.3167, 0.7364], ["Al", 0.9795, 0.8163, 0.3137], ["O", 0.579, 0.6099, 0.0124], ["O", 0.4934, 0.2131, 0.8463], ["O", 0.3741, 0.1767, 0.661], ["O", 0.3028, 0.7756, 0.989], ["Al", 0.0412, 0.3089, 0.6031], ["Al", 0.739, 0.0333, 0.106], ["O", 0.7502, 0.2633, 0.5192], ["O", 0.1603, 0.9371, 0.035], ["O", 0.4814, 0.7638, 0.1361], ["O", 0.3761, 0.7714, 0.6819], ["O", 0.8803, 0.7879, 0.8472], ["Sn", 0.583, 0.279, 0.4324], ["O", 0.2215, 0.6005, 0.7531], ["Al", 0.1658, 0.77, 0.0941], ["O", 0.8303, 0.8293, 0.3604], ["Al", 0.1567, 0.4726, 0.1024], ["O", 0.5587, 0.3121, 0.6214], ["O", 0.6318, 0.0397, 0.8544], ["Sn", 0.23, 0.9788, 0.3194], ["O", 0.4292, 0.5402, 0.2275], ["O", 0.6327, 0.8586, 0.4654], ["O", 0.8151, 0.3856, 0.0716], ["Sn", 0.7727, 0.9285, 0.8331], ["O", 0.1359, 0.1017, 0.2143], ["Al", 0.0998, 0.6885, 0.8146], ["O", 0.8431, 0.0318, 0.2241], ["O", 0.5149, 0.4603, 0.7762], ["Al", 0.9358, 0.5652, 0.4428], ["O", 0.7192, 0.4762, 0.6745], ["Al", 0.4604, 0.9956, 0.4746], ["O", 0.8013, 0.9267, 0.0114], ["O", 0.1914, 0.2949, 0.536], ["O", 0.3095, 0.0473, 0.4594], ["O", 0.9875, 0.1569, 0.5666], ["O", 0.699, 0.846, 0.6924], ["O", 0.0108, 0.6567, 0.6885], ["Al", 0.5345, 0.7923, 0.7025], ["Al", 0.0047, 0.0207, 0.647], ["Al", 0.9883, 0.0857, 0.2733], ["Al", 0.6774, 0.3305, 0.129], ["O", 0.0737, 0.7019, 0.9696], ["Al", 0.0467, 0.7478, 0.5656], ["O", 0.9584, 0.8757, 0.5958], ["O", 0.4059, 0.3228, 0.3899], ["Sn", 0.8877, 0.5255, 0.6969], ["O", 0.2453, 0.4861, 0.3697], ["O", 0.9936, 0.4596, 0.5441], ["O", 0.3751, 0.493, 0.5919], ["Sn", 0.7079, 0.9802, 0.3491], ["Al", 0.2529, 0.8779, 0.6779], ["O", 0.0119, 0.8001, 0.1629], ["O", 0.9051, 0.3288, 0.6937], ["Al", 0.6328, 0.2153, 0.9182], ["O", 0.0259, 0.6945, 0.4134], ["O", 0.1634, 0.0118, 0.6371]]}, "structure_after_r2scan": {"lattice_angstrom": [[10.928, 0.154, 0.209], [0.154, 10.997, 0.105], [0.209, 0.105, 11.48]], "sites_fractional": [["O", 0.3549, 0.016, 0.1479], ["O", 0.8251, 0.6476, 0.5318], ["O", 0.2273, 0.819, 0.2493], ["O", 0.0011, 0.4875, 0.1187], ["O", 0.2855, 0.3562, 0.7999], ["O", 0.4277, 0.9211, 0.3392], ["O", 0.5405, 0.7936, 0.8588], ["Al", 0.303, 0.4059, 0.4866], ["O", 0.1446, 0.4263, 0.9616], ["O", 0.9467, 0.5288, 0.8555], ["O", 0.7876, 0.6545, 0.1189], ["O", 0.3887, 0.7005, 0.4359], ["O", 0.5678, 0.1002, 0.4326], ["O", 0.7369, 0.2435, 0.8065], ["Al", 0.2922, 0.6333, 0.6465], ["O", 0.115, 0.2159, 0.7244], ["Al", 0.5587, 0.5012, 0.6229], ["Al", 0.3597, 0.4125, 0.2645], ["O", 0.6106, 0.4674, 0.4618], ["Sn", 0.3084, 0.6577, 0.295], ["O", 0.8571, 0.52, 0.3251], ["Al", 0.2212, 0.0719, 0.0748], ["Sn", 0.4607, 0.0501, 0.7736], ["Al", 0.5877, 0.6251, 0.1617], ["Al", 0.5426, 0.7206, 0.445], ["O", 0.4671, 0.9381, 0.6301], ["Al", 0.4754, 0.9153, 0.1886], ["O", 0.7974, 0.0283, 0.4855], ["O", 0.2015, 0.6183, 0.1607], ["Al", 0.8453, 0.507, 0.1642], ["Al", 0.1611, 0.2658, 0.8671], ["Al", 0.7226, 0.3164, 0.6664], ["O", 0.2637, 0.3639, 0.1651], ["O", 0.2297, 0.1601, 0.9546], ["Sn", 0.8992, 0.7616, 0.0354], ["Sn", 0.7877, 0.8323, 0.5345], ["Al", 0.6955, 0.5309, 0.3482], ["O", 0.902, 0.0481, 0.7741], ["O", 0.6261, 0.9749, 0.1922], ["O", 0.3728, 0.5546, 0.9502], ["Al", 0.9659, 0.4178, 0.9763], ["O", 0.566, 0.6674, 0.5945], ["Al", 0.2593, 0.4944, 0.8699], ["O", 0.3157, 0.9584, 0.8152], ["O", 0.9913, 0.2696, 0.914], ["Al", 0.2172, 0.8809, 0.9121], ["O", 0.6582, 0.2525, 0.2669], ["O", 0.579, 0.3481, 0.0033], ["O", 0.1325, 0.8289, 0.7961], ["Al", 0.5194, 0.4804, 0.9338], ["Al", 0.2361, 0.1464, 0.5983], ["Al", 0.8707, 0.1693, 0.4702], ["Al", 0.4545, 0.7158, 0.9762], ["O", 0.6236, 0.6707, 0.3187], ["O", 0.2061, 0.7584, 0.5797], ["O", 0.6746, 0.4782, 0.2043], ["O", 0.9388, 0.2155, 0.3429], ["Al", 0.9009, 0.2112, 0.8076], ["O", 0.7091, 0.1704, 0.0434], ["O", 0.0569, 0.963, 0.3561], ["Al", 0.4307, 0.3152, 0.7378], ["Al", 0.9866, 0.8254, 0.3189], ["O", 0.5789, 0.6019, 0.0073], ["O", 0.4847, 0.2103, 0.8483], ["O", 0.3761, 0.1733, 0.6641], ["O", 0.3019, 0.7785, 0.9965], ["Al", 0.0454, 0.3044, 0.6029], ["Al", 0.7509, 0.0343, 0.1049], ["O", 0.7543, 0.2667, 0.5214], ["O", 0.1427, 0.9377, 0.0371], ["O", 0.4962, 0.77, 0.1295], ["O", 0.3724, 0.7451, 0.7126], ["O", 0.8798, 0.7702, 0.8586], ["Sn", 0.591, 0.2824, 0.4302], ["O", 0.1923, 0.591, 0.7686], ["Al", 0.1623, 0.7701, 0.1021], ["O", 0.8291, 0.8385, 0.3599], ["Al", 0.1619, 0.472, 0.1127], ["O", 0.5561, 0.3201, 0.6223], ["O", 0.6257, 0.0342, 0.8553], ["Sn", 0.2476, 0.9901, 0.3139], ["O", 0.4431, 0.5451, 0.2236], ["O", 0.6127, 0.8671, 0.4582], ["O", 0.8225, 0.3883, 0.0599], ["Sn", 0.7669, 0.9143, 0.8327], ["O", 0.1447, 0.1106, 0.209], ["Al", 0.0519, 0.6839, 0.8241], ["O", 0.8535, 0.0369, 0.218], ["O", 0.5069, 0.4593, 0.78], ["Al", 0.9395, 0.5702, 0.4401], ["O", 0.7173, 0.4775, 0.6785], ["Al", 0.4602, 0.9907, 0.4769], ["O", 0.8021, 0.9237, 0.0078], ["O", 0.1971, 0.2965, 0.5328], ["O", 0.3055, 0.0664, 0.463], ["O", 0.9919, 0.1531, 0.5629], ["O", 0.6972, 0.8482, 0.6871], ["O", 0.9962, 0.6658, 0.6785], ["Al", 0.5302, 0.7846, 0.7057], ["Al", 0.0109, 0.0199, 0.6532], ["Al", 0.9952, 0.0928, 0.2701], ["Al", 0.685, 0.3233, 0.1235], ["O", 0.0688, 0.7039, 0.9802], ["Al", 0.0525, 0.7552, 0.5636], ["O", 0.9572, 0.884, 0.59], ["O", 0.4147, 0.3298, 0.3902], ["Sn", 0.8879, 0.525, 0.6902], ["O", 0.2519, 0.497, 0.3698], ["O", 0.9961, 0.4603, 0.5424], ["O", 0.3689, 0.4967, 0.5932], ["Sn", 0.7062, 0.9945, 0.3443], ["Al", 0.2556, 0.8674, 0.6906], ["O", 0.0035, 0.7938, 0.1727], ["O", 0.9039, 0.3279, 0.6933], ["Al", 0.6254, 0.21, 0.9184], ["O", 0.0328, 0.702, 0.4177], ["O", 0.1711, 0.0005, 0.637]]}, "run_times": ["r²SCAN and HSE06 on the channel's crystal in our DFT code (8 atoms): 8 s on 16 vCPUs (Intel Xeon).", "melt and quench of the insulator on the channel with PET-MAD, 10 runs (297 atoms): 1,209 to 7,583 s each on 16 vCPUs (AMD EPYC).", "r²SCAN relaxation of the stack in our DFT code, 10 runs (393 atoms): 218 to 491 s each on 16 vCPUs (AMD EPYC, Intel Xeon).", "melt, quench and vibrations of the glass with PET-MAD, on its energy's gradient, 6 runs (117 atoms): 5,423 to 5,804 s each on 4 vCPUs (AMD EPYC).", "r²SCAN relaxation of the glass in our DFT code, 6 runs (117 atoms): 84 to 351 s each on 16 vCPUs (AMD EPYC, Intel Xeon).", "levels of the glass in our DFT code, once with HSE06 and twice with dielectric-dependent PBE0, 6 runs (117 atoms): 170 to 510 s each on 16 vCPUs (AMD EPYC, Intel Xeon)."]}